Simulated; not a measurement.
{"formula": "SiC", "space_group": "F-43m", "property": "point defect", "of": {"defect": "Sb on C's site"}, "method": {"name": "HSE06 supercell at one k-point, with the atoms relaxed from where r²SCAN left them after a search in PBEsol, and corrected for its size, with r²SCAN's changes of energy in a larger supercell of 144 atoms", "program": "VASP 6.6.1, with our DFT code for the band gap and the permittivities, and pydefect 0.10.1 for the correction", "known_error": "This sort of defect wasn't checked systematically, but donors' levels deeper than 0.1 eV were 0.3 eV from measured ones on average, and anion vacancies' 0.5 eV; those tests had no larger supercell and no relaxation in the hybrid. This method failed a later check on impurities of many sorts, though it would have passed without the cases in Ge. It missed 11 of 52 measured levels, and we allowed at most a fifth. With each missed one put at a band edge, it was off by 17% of the gap on average, and a guess of mid-gap by 24%. That leaves out 54 more, which it hadn't settled or hadn't been run for. Of the 33 in hosts other than Ge it missed 2, and was off by 9%, against that guess's 24%."}, "notes": ["Charges from +1 to −1 were calculated, in a supercell of 72 atoms whose images lie 9.7 Å apart. There, at one mean-value k-point, away from Γ, VASP relaxed nine defect structures with PBEsol, and then, with r²SCAN, the best at each charge that the defect held. A relaxation stops, often at its first step in the second functional, once it is predicted to gain under 4 meV more in the first or 8 meV in the second, and that gain is counted. One that runs out of steps may have up to 50 meV left. The size correction (after Kumagai and Oba) uses a static permittivity of 9.8.", "Only the nearest neighbours are listed, so longer bonds may be left out.", "A shallow level's depth isn't the hybrid's own, since the model takes its mass and permittivity from the study in r²SCAN.", "The remaining notes are on the crystal's structure and ground state.", "The gap in r²SCAN is typically 20 to 30% too narrow, by our tests."], "caution": "Some of these results are doubtful; see the notes after them.", "values": {"host_band_gap_eV": 2.23, "stable_charges": [1, 0], "further_charges_may_be_stable": true, "transition_levels": [{"charges": "+1/0", "above_valence_band_eV": 2.19, "below_conduction_band_eV": 0.04, "kind": "shallow donor"}]}, "structure": {"cell": {"a": 4.356}, "sites": [["Si", "4a", 0, 0, 0], ["C", "4c", 0.25, 0.25, 0.25]], "relaxed_in": "r²SCAN", "starting_structure": "a measured one from the Crystallography Open Database"}, "ground_state": {"method": "r²SCAN", "program": "our DFT code", "energy_above_hull_meV_per_atom": 0, "magnetic_order": "none"}, "notes_on_the_results": {"notes": ["VASP then relaxed the perfect cell and two of the defect's structures in HSE06, on the same lattice. The perfect cell's atoms hardly moved. The valence-band top is the perfect cell's highest level, moved by r²SCAN's step from its k-point to the true top, and the gap of 2.2 eV is HSE06's by our DFT code.", "With r²SCAN, VASP also relaxed the states that are stable or nearly so in a larger supercell, of 144 atoms whose images lie 12.7 Å apart, and corrected them likewise. That changed their energies by −0.13 eV at +1. HSE06 wasn't run in that cell, and its energies at those charges are given the same changes.", "As the Fermi level rises through the gap, the defect's charge goes from +1 to 0. (+1/0) is shallow: no deeper state of its electron was found, and a hydrogen-like model with a calculated band mass of 0.29 free-electron masses binds it by roughly 0.042 eV. No negative state was found to be stable in the gap.", "Counting from the valence-band top, the study from r²SCAN's energies, in the same gap, has (+1/0) shallow, about 0.042 eV from the conduction-band bottom by a hydrogen-like model.", "At a charge of +1, it has 4 Si at 2.31 Å, where C had 4 Si at 1.89 Å.", "The defect's own relaxation in HSE06 gained 0.00 eV at +1 and 0.01 eV at 0.", "At a charge of −1 the extra electrons spread widely from each of the search's usual starting structures that settled in PBEsol, whose conduction band lies too low. So three distorted starting structures were relaxed again at a k-point where that band lies 0.87 eV higher. None gave a settled structure with those electrons localised in the gap. A DX centre isn't ruled out.", "The functionals r²SCAN, HSE06 and DD-RSH-CAM agree that this defect can turn positive (a donor level), and that it is stable at a charge of +1 and 0. A level counts here however deep it is, and needn't dope the crystal. Further charges may be stable in each. The one level that can be compared is (+1/0): r²SCAN, HSE06 and DD-RSH-CAM make it shallow by the same hydrogen-like model, and differ by under 1% of the gap. These results aren't independent: each hybrid starts from r²SCAN's structures and spins and tries no other charge, and r²SCAN takes HSE06's band edges.", "Across a series of dopants on C's site in this crystal, r²SCAN, HSE06 and DD-RSH-CAM only partly agree on the trend of the levels that all three give as values. Among 7 dopants, 14 pairs of those levels have the same charges and lie at least 5% of the gap apart in some functional, and all three put 10 of these pairs in the same order. That leaves out any level that one of them doesn't settle, on which they may agree less. On whether a dopant can turn positive, negative, both or neither anywhere in the gap, they agree for 7 of the 7 whose stable charges all three give."]}, "run_times": {"this_property": ["Our DFT code, r²SCAN single point (2 atoms, 432 k-points): 3 s on 4 vCPUs (AMD EPYC).", "Our DFT code, HSE06 single point with band energies (2 atoms, 432 k-points, bands at 1 k-point): 4 s on 16 vCPUs (AMD EPYC).", "Our DFT code, r²SCAN single point with band energies (2 atoms, 10×10×10 k-mesh, bands at 4 k-points): 3 s on 4 vCPUs (AMD EPYC).", "Our DFT code, r²SCAN DFPT Γ-point phonons, permittivity and Born charges with their ground state (2 atoms, 432 k-points, further k-points of its own for the field's response): 5 s on 4 vCPUs (AMD EPYC).", "pydefect, finite-size charge corrections, 10 runs: 2 to 3 s each on 4 vCPUs (AMD EPYC), summing to 23 s.", "Its runs, timed or not, include those on the perfect crystal, and the semilocal search for the defect's structures."]}}